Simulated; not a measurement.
{"material": "Ni₃Sb on 4H-SiC(000-1)", "family": "contacts to silicon carbide", "design": {"semiconductor": "4H-SiC", "face": "(000-1)", "contact": "Ni3Sb"}, "name": "Ni₃Sb on 4H-SiC(000-1)", "semiconductor": "4H-SiC", "semiconductor_face": "(000-1)", "contact": "Ni3Sb", "contact_structure": "relaxed from COD 1537947", "contact_space_group": "Pmmn", "spin": "none, so any magnetic order is left out", "terminating_element": null, "segregated_element": null, "method": "Periodic cells of alternating semiconductor and contact, each with two interfaces and its own orientation of the contact, which takes the strain. The learned potential PET-MAD chose each cell's endings and arrangement. Our DFT code then relaxed all but the semiconductor's middle in r²SCAN (PAW, 480 eV). A barrier joins r²SCAN's Fermi level to the bulk's HSE06 band edges through the electrostatic potential in that middle, with spin–orbit coupling in the valence edge. It is the named face's, and the interface energy is the mean of that face's and the opposite one's. The interface energy is against the bulk semiconductor and the strained contact, whose strain energy is the learned potential's, at the chemical potentials given, which are in the middle of any range that is left free, and against the pure element for any added atoms. That with no reservoir has each cell at the potentials that favour it least, of those that the two crystals allow. A relaxation has settled once its forces are under 0.12 eV/Å and the next step promises under 0.03 eV, or once they are under 0.35 eV/Å and two steps have gained under 0.03 eV.", "check_against_measurements": {"summary": "This method failed its comparison with measurements on such contacts. Against 8 published barriers of cleanly laid or reacted contacts on bare 6H-SiC, it was 0.39 eV off (root mean square), and 0.18 eV too high on average. Seven more, on oxygen-covered 3C-SiC, were 0.71 eV too low. Over all 15, the difference between two contacts was 0.51 eV off, which is worse than the 0.41 eV of predicting none, and had the right sign in only 12 of 23 pairs that differ by 0.2 eV or more. Most compounds, and interface energies, are unchecked. The calculated gaps are 0.11 to 0.14 eV under the measured ones in Hara's thesis (Kyoto University). So these values are this method's, and aren't known to be a real contact's.", "properties": {}}, "notes": ["on this polar face the barrier is rough, as the potential's slope in the semiconductor's middle is followed in a straight line to the face", "every interface is clean and at 0 K; the search lets the outer 3 to 4 Å of each crystal mix, which for a reactive metal can take up most or all of the contact, as that may be only 11 Å thick", "the search is short and can miss the lowest arrangement, and the barriers have no image lowering or band bending", "the k-mesh is shifted to leave out the zone's centre, so states at a band's very edge aren't sampled; a negative barrier means that the Fermi level lies in the band, and its size is rough", "VASP supplied the band edges' small steps from the k-mesh to the true extrema, and the spin–orbit shift", "the search could add or remove outer atoms, so the element that meets the contact needn't be the one that usually ends this face"], "caution": "Some of these results are doubtful; see the notes after them.", "electron_barrier_eV": 1.34, "hole_barrier_eV": 1.8, "hse06_band_gap_eV": 3.14, "interface_energy_J_per_m2": 1.02, "interface_energy_with_no_reservoir_J_per_m2": 1.39, "values_are": "means over the cells", "cells_without_a_result": 0, "barrier_standard_error_eV": 0.14, "barrier_standard_error_is": "from the 0.27 eV by which such a contact's cells usually scatter", "chemical_potentials_against_the_elements_eV": {"Si": -0.36, "C": -0.36, "Ni": -0.07, "Sb": -0.2}, "cells": [{"contact_face": "(101)", "contact_strains_percent": [1.1, -0.3], "area_angstrom2": 32.8, "formula": "C32Ni25Sb8Si36", "electron_barrier_eV": 1.41, "hole_barrier_eV": 1.73, "interface_energy_J_per_m2": 1.07, "rough_electron_barrier_at_the_opposite_face_eV": 1.3, "k_mesh": [6, 4, 1], "largest_force_eV_per_angstrom": 0.099, "relaxation_settled": true, "thickest_mixed_layer_angstrom": 0.0, "contact_atoms": 33, "contact_atoms_over_3.6_angstrom_from_the_semiconductors": 21, "structure_from_the_learned_potential": {"lattice_angstrom": [[4.614, 2.664, 0.0], [-3.076, 5.327, 0.0], [2.88, -0.042, 35.022]], "species": ["Ni", "Ni", "Ni", "Ni", "Sb", "Ni", "Sb", "Ni", "Ni", "Si", "Si", "Si", "Si", "C", "C", "C", "C", "Si", "Si", "Si", "Si", "C", "C", "C", "C", "Si", "Si", "Si", "Si", "C", "C", "C", "C", "Si", "Si", "Si", "Si", "C", "C", "C", "C", "Si", "Si", "Si", "Si", "C", "C", "C", "C", "Si", "Si", "Si", "Si", "C", "C", "C", "C", "Si", "Si", "Si", "Si", "C", "C", "C", "C", "Si", "Si", "Si", "Si", "C", "C", "C", "C", "Si", "Si", "Si", "Si", "Ni", "Ni", "Ni", "Ni", "Ni", "Sb", "Ni", "Sb", "Ni", "Ni", "Ni", "Ni", "Sb", "Ni", "Ni", "Sb", "Ni", "Ni", "Ni", "Ni", "Sb", "Ni", "Ni", "Sb"], "cartesian_positions_angstrom": [[0.51, 2.19, -14.805], [2.797, 3.524, -14.763], [-1.244, 5.211, -14.348], [1.034, 6.557, -14.274], [0.79, 4.223, -13.162], [-1.384, 2.789, -12.944], [-0.049, 0.632, -12.877], [2.105, 2.105, -12.711], [1.237, 6.298, -11.8], [-1.506, 2.678, -10.545], [1.609, 2.616, -10.499], [-0.021, 5.321, -10.289], [-0.012, 0.036, -10.253], [0.035, 3.524, -9.832], [3.062, 3.592, -9.773], [1.563, 6.22, -9.748], [-1.537, 6.211, -9.714], [0.006, 3.539, -7.906], [3.066, 3.57, -7.879], [1.542, 6.214, -7.858], [-1.534, 6.22, -7.834], [-1.528, 4.431, -7.259], [1.528, 4.44, -7.258], [3.082, 1.789, -7.254], [-0.004, 1.779, -7.253], [0.003, 7.11, -5.35], [-0.002, 1.78, -5.352], [1.534, 4.44, -5.353], [-1.533, 4.437, -5.353], [1.539, 6.217, -4.726], [1.538, 0.889, -4.729], [3.075, 3.556, -4.725], [0.0, 3.552, -4.722], [1.538, 6.215, -2.832], [1.538, 0.888, -2.832], [3.076, 3.552, -2.832], [0.0, 3.552, -2.832], [3.076, 5.327, -2.209], [0.0, 5.327, -2.209], [0.0, 0.0, -2.209], [1.538, 2.664, -2.209], [3.076, 5.327, -0.315], [0.0, 5.327, -0.315], [0.0, 0.0, -0.315], [1.538, 2.664, -0.315], [1.538, 6.215, 0.315], [1.538, 0.888, 0.315], [3.076, 3.552, 0.315], [0.0, 3.552, 0.315], [1.538, 6.215, 2.203], [1.538, 0.888, 2.203], [3.076, 3.552, 2.203], [0.0, 3.552, 2.203], [0.0, 7.103, 2.826], [0.0, 1.776, 2.826], [1.538, 4.44, 2.826], [-1.538, 4.44, 2.826], [-0.004, 7.103, 4.709], [0.004, 1.777, 4.729], [1.537, 4.438, 4.71], [-1.538, 4.437, 4.726], [1.522, 6.21, 5.339], [1.549, 0.885, 5.371], [3.071, 3.547, 5.343], [0.01, 3.56, 5.372], [3.074, 3.55, 7.222], [1.51, 6.209, 7.217], [-1.518, 6.204, 7.267], [0.012, 3.564, 7.27], [-1.544, 2.659, 7.774], [-0.012, 0.009, 7.808], [1.551, 2.653, 7.894], [0.004, 5.325, 7.994], [-1.722, 2.993, 9.571], [-2.904, 5.041, 9.632], [1.586, 2.607, 9.78], [0.019, 5.308, 10.044], [1.976, 4.4, 11.08], [-0.173, 3.151, 11.079], [3.299, 2.129, 11.217], [1.122, 0.882, 11.224], [0.053, 5.242, 12.529], [-2.236, 3.884, 12.644], [-0.868, 1.513, 12.915], [1.431, 2.858, 13.099], [0.446, 7.214, 14.116], [-1.853, 5.89, 14.119], [1.75, 4.968, 14.581], [-0.557, 3.635, 14.582], [-0.75, 1.303, 15.665], [1.562, 2.636, 15.71], [-2.502, 4.338, 16.08], [-0.194, 5.67, 16.096], [1.919, 4.671, 17.201], [-0.385, 3.337, 17.187], [3.219, 2.424, 17.65], [0.903, 1.091, 17.647], [-2.344, 4.091, 18.752], [-0.063, 5.415, 18.754], [-1.03, 1.799, 19.155], [1.263, 3.12, 19.171]]}, "structure_relaxed_in_r2scan": {"lattice_angstrom": [[4.614, 2.664, 0.0], [-3.076, 5.327, 0.0], [2.884, -0.027, 34.993]], "species": ["Ni", "Ni", "Ni", "Ni", "Sb", "Ni", "Sb", "Ni", "Ni", "Si", "Si", "Si", "Si", "C", "C", "C", "C", "Si", "Si", "Si", "Si", "C", "C", "C", "C", "Si", "Si", "Si", "Si", "C", "C", "C", "C", "Si", "Si", "Si", "Si", "C", "C", "C", "C", "Si", "Si", "Si", "Si", "C", "C", "C", "C", "Si", "Si", "Si", "Si", "C", "C", "C", "C", "Si", "Si", "Si", "Si", "C", "C", "C", "C", "Si", "Si", "Si", "Si", "C", "C", "C", "C", "Si", "Si", "Si", "Si", "Ni", "Ni", "Ni", "Ni", "Ni", "Sb", "Ni", "Sb", "Ni", "Ni", "Ni", "Ni", "Sb", "Ni", "Ni", "Sb", "Ni", "Ni", "Ni", "Ni", "Sb", "Ni", "Ni", "Sb"], "cartesian_positions_angstrom": [[0.493, 2.181, -14.811], [2.801, 3.52, -14.758], [-1.238, 5.206, -14.3], [1.025, 6.554, -14.268], [0.822, 4.217, -13.167], [-1.37, 2.804, -12.971], [-0.074, 0.632, -12.876], [2.106, 2.071, -12.701], [1.27, 6.294, -11.783], [-1.498, 2.674, -10.547], [1.611, 2.621, -10.512], [-0.026, 5.32, -10.304], [-0.013, 0.041, -10.264], [0.034, 3.525, -9.825], [3.062, 3.591, -9.768], [1.56, 6.217, -9.753], [-1.54, 6.21, -9.714], [0.003, 3.537, -7.912], [3.06, 3.572, -7.887], [1.538, 6.214, -7.871], [-1.54, 6.216, -7.843], [-1.533, 4.428, -7.252], [1.523, 4.442, -7.252], [3.076, 1.787, -7.251], [-0.008, 1.777, -7.244], [0.001, 7.108, -5.356], [-0.003, 1.779, -5.354], [1.532, 4.44, -5.357], [-1.535, 4.434, -5.356], [1.538, 6.216, -4.722], [1.539, 0.888, -4.725], [3.073, 3.555, -4.721], [0.001, 3.552, -4.718], [1.538, 6.215, -2.832], [1.538, 0.888, -2.832], [3.076, 3.552, -2.832], [0.0, 3.552, -2.832], [3.076, 5.327, -2.209], [0.0, 5.327, -2.209], [0.0, 0.0, -2.209], [1.538, 2.664, -2.209], [3.076, 5.327, -0.315], [0.0, 5.327, -0.315], [0.0, 0.0, -0.315], [1.538, 2.664, -0.315], [1.538, 6.215, 0.315], [1.538, 0.888, 0.315], [3.076, 3.552, 0.315], [0.0, 3.552, 0.315], [1.538, 6.215, 2.203], [1.538, 0.888, 2.203], [3.076, 3.552, 2.203], [0.0, 3.552, 2.203], [0.0, 7.103, 2.826], [0.0, 1.776, 2.826], [1.538, 4.44, 2.826], [-1.538, 4.44, 2.826], [-0.004, 7.104, 4.714], [0.003, 1.775, 4.738], [1.538, 4.437, 4.715], [-1.535, 4.438, 4.733], [1.523, 6.211, 5.333], [1.55, 0.886, 5.37], [3.071, 3.547, 5.345], [0.013, 3.56, 5.372], [3.075, 3.552, 7.235], [1.516, 6.213, 7.214], [-1.515, 6.208, 7.274], [0.019, 3.564, 7.278], [-1.539, 2.665, 7.768], [-0.006, 0.011, 7.806], [1.555, 2.653, 7.909], [0.01, 5.328, 7.986], [-1.732, 2.99, 9.565], [-2.914, 5.036, 9.631], [1.59, 2.6, 9.798], [0.035, 5.302, 10.043], [1.985, 4.404, 11.087], [-0.183, 3.16, 11.078], [3.313, 2.103, 11.234], [1.15, 0.85, 11.22], [0.059, 5.239, 12.565], [-2.233, 3.88, 12.635], [-0.864, 1.512, 12.929], [1.42, 2.88, 13.094], [0.438, 7.226, 14.088], [-1.85, 5.908, 14.086], [1.759, 4.973, 14.582], [-0.56, 3.636, 14.574], [-0.745, 1.301, 15.641], [1.549, 2.656, 15.711], [-2.487, 4.336, 16.042], [-0.198, 5.684, 16.076], [1.912, 4.689, 17.193], [-0.394, 3.346, 17.176], [3.225, 2.428, 17.623], [0.901, 1.086, 17.638], [-2.349, 4.084, 18.739], [-0.077, 5.431, 18.728], [-1.025, 1.781, 19.14], [1.253, 3.144, 19.159]]}}, {"contact_face": "(001)", "contact_strains_percent": [1.1, -3.4], "area_angstrom2": 65.5, "formula": "C64Ni60Sb18Si72", "electron_barrier_eV": 1.14, "hole_barrier_eV": 2.0, "interface_energy_J_per_m2": 0.93, "rough_electron_barrier_at_the_opposite_face_eV": 1.3, "k_mesh": [6, 2, 1], "largest_force_eV_per_angstrom": 0.049, "relaxation_settled": true, "thickest_mixed_layer_angstrom": 0.0, "contact_atoms": 78, "contact_atoms_over_3.6_angstrom_from_the_semiconductors": 54, "structure_from_the_learned_potential": {"lattice_angstrom": [[4.614, 2.664, 0.0], [-6.152, 10.655, 0.0], [2.292, -1.18, 37.013]], "species": ["Ni", "Ni", "Ni", "Ni", "Ni", "Ni", "Ni", "Ni", "Sb", "Ni", "Sb", "Sb", "Sb", "Sb", "Sb", "Ni", "Ni", "Ni", "Ni", "Ni", "Ni", "Ni", "Ni", "Ni", "Si", "Si", "Si", "Si", "Si", "Si", "Si", "Si", "C", "C", "C", "C", "C", "C", "C", "C", "Si", "Si", "Si", "Si", "Si", "Si", "Si", "Si", "C", "C", "C", "C", "C", "C", "C", "C", "Si", "Si", "Si", "Si", "Si", "Si", "Si", "Si", "C", "C", "C", "C", "C", "C", "C", "C", "Si", "Si", "Si", "Si", "Si", "Si", "Si", "Si", "C", "C", "C", "C", "C", "C", "C", "C", "Si", "Si", "Si", "Si", "Si", "Si", "Si", "Si", "C", "C", "C", "C", "C", "C", "C", "C", "Si", "Si", "Si", "Si", "Si", "Si", "Si", "Si", "C", "C", "C", "C", "C", "C", "C", "C", "Si", "Si", "Si", "Si", "Si", "Si", "Si", "Si", "C", "C", "C", "C", "C", "C", "C", "C", "Si", "Si", "Si", "Si", "Si", "Si", "Si", "Si", "C", "C", "C", "C", "C", "C", "C", "C", "Si", "Si", "Si", "Si", "Si", "Si", "Si", "Si", "Ni", "Ni", "Ni", "Ni", "Ni", "Ni", "Ni", "Ni", "Ni", "Ni", "Ni", "Ni", "Ni", "Ni", "Sb", "Ni", "Sb", "Sb", "Sb", "Sb", "Sb", "Ni", "Ni", "Ni", "Ni", "Ni", "Ni", "Ni", "Ni", "Ni", "Ni", "Ni", "Ni", "Ni", "Ni", "Ni", "Ni", "Ni", "Ni", "Sb", "Sb", "Sb", "Sb", "Sb", "Sb", "Ni", "Ni", "Ni", "Ni", "Ni", "Ni", "Ni", "Ni", "Ni"], "cartesian_positions_angstrom": [[-2.431, 7.483, -15.374], [-0.151, 8.8, -15.352], [-4.489, 11.06, -15.328], [-0.366, 3.916, -15.333], [1.93, 5.288, -15.324], [-2.155, 12.36, -15.314], [-4.603, 8.606, -14.741], [-2.546, 5.042, -14.746], [1.853, 2.857, -14.691], [-0.509, 1.492, -14.658], [-0.279, 6.351, -14.656], [-2.337, 9.913, -14.652], [-3.587, 6.814, -13.143], [-1.521, 3.29, -13.03], [-5.607, 10.369, -13.026], [-1.343, 8.111, -12.855], [0.764, 4.671, -12.781], [-3.269, 11.658, -12.778], [0.77, 2.229, -12.547], [0.871, 7.092, -12.449], [-1.118, 10.538, -12.447], [-3.479, 9.2, -12.143], [-1.467, 5.714, -12.136], [3.098, 3.573, -11.894], [-1.489, 8.021, -10.557], [0.078, 5.301, -10.49], [-3.062, 10.74, -10.49], [1.495, 2.642, -10.424], [1.533, 7.954, -10.393], [-0.038, 10.674, -10.393], [-1.516, 2.646, -10.259], [-0.007, 0.032, -10.26], [-1.512, 6.225, -9.863], [-3.057, 8.901, -9.863], [0.017, 8.892, -9.784], [-4.608, 11.55, -9.733], [1.559, 6.196, -9.731], [-1.546, 11.575, -9.731], [0.006, 3.557, -9.733], [3.047, 3.538, -9.694], [-1.53, 6.22, -7.932], [-3.07, 8.887, -7.932], [0.001, 8.882, -7.897], [-4.609, 11.544, -7.848], [0.001, 3.56, -7.848], [1.538, 6.214, -7.846], [-1.54, 11.547, -7.845], [3.064, 3.547, -7.809], [-3.068, 7.11, -7.298], [-1.541, 9.764, -7.27], [-0.005, 7.106, -7.27], [-4.603, 9.762, -7.257], [-1.54, 4.455, -7.256], [-0.003, 1.777, -7.234], [1.533, 4.441, -7.221], [-3.078, 12.428, -7.222], [-3.075, 12.43, -5.334], [0.002, 1.778, -5.34], [-1.539, 9.764, -5.364], [-4.608, 9.763, -5.356], [-0.006, 7.107, -5.364], [-3.073, 7.108, -5.379], [1.536, 4.444, -5.333], [-1.54, 4.45, -5.356], [-1.535, 11.54, -4.724], [1.538, 0.885, -4.718], [0.002, 8.882, -4.735], [-3.074, 8.877, -4.728], [1.535, 6.222, -4.724], [-1.541, 6.221, -4.728], [3.076, 3.554, -4.713], [-0.004, 3.555, -4.718], [-1.538, 11.543, -2.832], [1.538, 0.888, -2.832], [0.0, 8.879, -2.832], [-3.076, 8.879, -2.832], [1.538, 6.215, -2.832], [-1.538, 6.215, -2.832], [3.076, 3.552, -2.832], [0.0, 3.552, -2.832], [0.0, 10.655, -2.209], [-3.076, 10.655, -2.209], [-3.076, 5.327, -2.209], [-1.538, 7.991, -2.209], [-1.538, 2.664, -2.209], [0.0, 5.327, -2.209], [0.0, 0.0, -2.209], [1.538, 2.664, -2.209], [0.0, 10.655, -0.315], [-3.076, 10.655, -0.315], [-3.076, 5.327, -0.315], [-1.538, 7.991, -0.315], [-1.538, 2.664, -0.315], [0.0, 5.327, -0.315], [0.0, 0.0, -0.315], [1.538, 2.664, -0.315], [-1.538, 11.543, 0.315], [1.538, 0.888, 0.315], [0.0, 8.879, 0.315], [-3.076, 8.879, 0.315], [1.538, 6.215, 0.315], [-1.538, 6.215, 0.315], [3.076, 3.552, 0.315], [0.0, 3.552, 0.315], [-1.538, 11.543, 2.203], [1.538, 0.888, 2.203], [0.0, 8.879, 2.203], [-3.076, 8.879, 2.203], [1.538, 6.215, 2.203], [-1.538, 6.215, 2.203], [3.076, 3.552, 2.203], [0.0, 3.552, 2.203], [-3.076, 12.431, 2.826], [0.0, 1.776, 2.826], [-1.538, 9.767, 2.826], [-4.614, 9.767, 2.826], [0.0, 7.103, 2.826], [-3.076, 7.103, 2.826], [1.538, 4.44, 2.826], [-1.538, 4.44, 2.826], [-3.082, 12.424, 4.709], [-0.004, 1.776, 4.713], [-1.529, 9.766, 4.718], [-4.612, 9.762, 4.72], [0.004, 7.106, 4.721], [-3.069, 7.104, 4.716], [1.528, 4.439, 4.712], [-1.542, 4.442, 4.725], [-1.542, 11.54, 5.353], [1.531, 0.88, 5.356], [0.014, 8.883, 5.364], [-3.06, 8.874, 5.355], [1.532, 6.212, 5.364], [-1.534, 6.226, 5.367], [3.067, 3.547, 5.318], [-0.011, 3.553, 5.365], [3.054, 3.537, 7.182], [-3.039, 8.877, 7.236], [-1.551, 11.548, 7.235], [-4.642, 11.523, 7.241], [1.537, 6.199, 7.252], [-1.519, 6.24, 7.256], [0.038, 8.894, 7.252], [-0.028, 3.542, 7.256], [1.518, 2.649, 7.827], [-4.6, 8.022, 7.854], [-3.086, 10.637, 7.858], [4.569, 2.659, 7.851], [3.054, 5.288, 7.855], [-3.039, 5.316, 7.879], [-0.017, 5.331, 7.895], [-1.476, 8.024, 7.92], [1.725, 2.774, 9.677], [-4.581, 8.23, 9.714], [-3.186, 10.451, 9.718], [3.025, 4.951, 9.732], [4.267, 2.797, 9.732], [-2.87, 5.22, 9.755], [-0.209, 5.375, 9.776], [-1.191, 8.194, 9.829], [0.477, 9.176, 11.012], [-4.956, 10.076, 11.056], [-3.325, 12.137, 11.052], [1.185, 4.374, 11.072], [-1.418, 3.968, 11.073], [0.27, 1.936, 11.089], [-2.903, 8.614, 11.105], [-1.684, 6.481, 11.122], [-1.542, 10.528, 11.184], [0.696, 6.752, 11.346], [1.92, 2.83, 12.816], [-4.503, 8.362, 12.87], [-4.247, 10.99, 13.212], [-0.191, 3.962, 13.21], [2.154, 5.379, 13.246], [-2.373, 7.357, 13.26], [-1.963, 12.385, 13.273], [-0.121, 8.521, 13.334], [0.756, 2.086, 14.895], [-1.297, 5.635, 14.841], [-3.321, 9.206, 14.929], [3.117, 3.468, 14.94], [1.02, 6.949, 14.978], [-1.078, 10.5, 14.994], [-5.507, 10.3, 15.582], [-1.402, 3.22, 15.563], [-3.51, 6.727, 15.573], [-3.193, 11.672, 15.571], [0.927, 4.544, 15.549], [-1.179, 8.056, 15.612], [-0.379, 1.44, 17.142], [-2.415, 4.988, 17.124], [-4.475, 8.538, 17.139], [1.901, 2.754, 17.118], [-0.166, 6.285, 17.129], [-2.198, 9.853, 17.169], [-4.362, 10.978, 17.786], [-0.256, 3.869, 17.776], [-2.326, 7.409, 17.794], [-2.055, 12.308, 17.809], [2.047, 5.202, 17.788], [-0.008, 8.743, 17.811], [0.764, 2.094, 19.436], [-1.298, 5.632, 19.433], [-3.339, 9.191, 19.45], [3.073, 3.42, 19.455], [1.017, 6.97, 19.425], [-1.03, 10.534, 19.463], [-5.51, 10.31, 20.105], [-1.436, 3.183, 20.106], [-3.489, 6.74, 20.114], [-3.197, 11.643, 20.115], [0.903, 4.532, 20.091], [-1.154, 8.089, 20.099]]}, "structure_relaxed_in_r2scan": {"lattice_angstrom": [[4.614, 2.664, 0.0], [-6.152, 10.655, 0.0], [2.281, -1.19, 37.01]], "species": ["Ni", "Ni", "Ni", "Ni", "Ni", "Ni", "Ni", "Ni", "Sb", "Ni", "Sb", "Sb", "Sb", "Sb", "Sb", "Ni", "Ni", "Ni", "Ni", "Ni", "Ni", "Ni", "Ni", "Ni", "Si", "Si", "Si", "Si", "Si", "Si", "Si", "Si", "C", "C", "C", "C", "C", "C", "C", "C", "Si", "Si", "Si", "Si", "Si", "Si", "Si", "Si", "C", "C", "C", "C", "C", "C", "C", "C", "Si", "Si", "Si", "Si", "Si", "Si", "Si", "Si", "C", "C", "C", "C", "C", "C", "C", "C", "Si", "Si", "Si", "Si", "Si", "Si", "Si", "Si", "C", "C", "C", "C", "C", "C", "C", "C", "Si", "Si", "Si", "Si", "Si", "Si", "Si", "Si", "C", "C", "C", "C", "C", "C", "C", "C", "Si", "Si", "Si", "Si", "Si", "Si", "Si", "Si", "C", "C", "C", "C", "C", "C", "C", "C", "Si", "Si", "Si", "Si", "Si", "Si", "Si", "Si", "C", "C", "C", "C", "C", "C", "C", "C", "Si", "Si", "Si", "Si", "Si", "Si", "Si", "Si", "C", "C", "C", "C", "C", "C", "C", "C", "Si", "Si", "Si", "Si", "Si", "Si", "Si", "Si", "Ni", "Ni", "Ni", "Ni", "Ni", "Ni", "Ni", "Ni", "Ni", "Ni", "Ni", "Ni", "Ni", "Ni", "Sb", "Ni", "Sb", "Sb", "Sb", "Sb", "Sb", "Ni", "Ni", "Ni", "Ni", "Ni", "Ni", "Ni", "Ni", "Ni", "Ni", "Ni", "Ni", "Ni", "Ni", "Ni", "Ni", "Ni", "Ni", "Sb", "Sb", "Sb", "Sb", "Sb", "Sb", "Ni", "Ni", "Ni", "Ni", "Ni", "Ni", "Ni", "Ni", "Ni"], "cartesian_positions_angstrom": [[-2.394, 7.503, -15.412], [-0.138, 8.802, -15.385], [-4.466, 11.087, -15.332], [-0.326, 3.919, -15.347], [1.943, 5.302, -15.322], [-2.136, 12.358, -15.318], [-4.585, 8.623, -14.774], [-2.519, 5.046, -14.781], [1.896, 2.878, -14.658], [-0.474, 1.511, -14.691], [-0.266, 6.357, -14.648], [-2.324, 9.915, -14.646], [-3.564, 6.825, -13.224], [-1.504, 3.293, -13.058], [-5.599, 10.377, -13.054], [-1.351, 8.102, -12.879], [0.752, 4.706, -12.772], [-3.242, 11.624, -12.769], [0.773, 2.226, -12.568], [0.9, 7.134, -12.472], [-1.066, 10.534, -12.468], [-3.468, 9.177, -12.13], [-1.478, 5.733, -12.122], [3.122, 3.584, -11.835], [-1.496, 8.018, -10.564], [0.078, 5.292, -10.488], [-3.07, 10.742, -10.489], [1.476, 2.63, -10.434], [1.53, 7.949, -10.391], [-0.041, 10.672, -10.391], [-1.522, 2.657, -10.258], [0.001, 0.02, -10.258], [-1.516, 6.222, -9.852], [-3.06, 8.898, -9.852], [0.012, 8.888, -9.791], [-4.61, 11.545, -9.724], [1.552, 6.193, -9.721], [-1.552, 11.568, -9.722], [0.003, 3.556, -9.724], [3.041, 3.533, -9.711], [-1.534, 6.215, -7.93], [-3.075, 8.884, -7.93], [-0.0, 8.88, -7.901], [-4.612, 11.54, -7.847], [-0.002, 3.556, -7.848], [1.534, 6.211, -7.845], [-1.544, 11.544, -7.845], [3.061, 3.544, -7.826], [-3.071, 7.107, -7.289], [-1.542, 9.761, -7.264], [-0.008, 7.104, -7.264], [-4.607, 9.76, -7.248], [-1.542, 4.45, -7.248], [-0.007, 1.773, -7.232], [1.533, 4.437, -7.219], [-3.081, 12.429, -7.219], [-3.078, 12.428, -5.334], [-0.002, 1.775, -5.341], [-1.54, 9.761, -5.362], [-4.608, 9.761, -5.353], [-0.007, 7.105, -5.362], [-3.074, 7.105, -5.376], [1.534, 4.44, -5.334], [-1.541, 4.448, -5.353], [-1.536, 11.538, -4.722], [1.536, 0.884, -4.715], [0.002, 8.88, -4.732], [-3.074, 8.875, -4.724], [1.535, 6.22, -4.722], [-1.541, 6.22, -4.724], [3.074, 3.551, -4.712], [-0.005, 3.552, -4.715], [-1.538, 11.543, -2.832], [1.538, 0.888, -2.832], [0.0, 8.879, -2.832], [-3.076, 8.879, -2.832], [1.538, 6.215, -2.832], [-1.538, 6.215, -2.832], [3.076, 3.552, -2.832], [0.0, 3.552, -2.832], [0.0, 10.655, -2.209], [-3.076, 10.655, -2.209], [-3.076, 5.327, -2.209], [-1.538, 7.991, -2.209], [-1.538, 2.664, -2.209], [0.0, 5.327, -2.209], [0.0, 0.0, -2.209], [1.538, 2.664, -2.209], [0.0, 10.655, -0.315], [-3.076, 10.655, -0.315], [-3.076, 5.327, -0.315], [-1.538, 7.991, -0.315], [-1.538, 2.664, -0.315], [0.0, 5.327, -0.315], [0.0, 0.0, -0.315], [1.538, 2.664, -0.315], [-1.538, 11.543, 0.315], [1.538, 0.888, 0.315], [0.0, 8.879, 0.315], [-3.076, 8.879, 0.315], [1.538, 6.215, 0.315], [-1.538, 6.215, 0.315], [3.076, 3.552, 0.315], [0.0, 3.552, 0.315], [-1.538, 11.543, 2.203], [1.538, 0.888, 2.203], [0.0, 8.879, 2.203], [-3.076, 8.879, 2.203], [1.538, 6.215, 2.203], [-1.538, 6.215, 2.203], [3.076, 3.552, 2.203], [0.0, 3.552, 2.203], [-3.076, 12.431, 2.826], [0.0, 1.776, 2.826], [-1.538, 9.767, 2.826], [-4.614, 9.767, 2.826], [0.0, 7.103, 2.826], [-3.076, 7.103, 2.826], [1.538, 4.44, 2.826], [-1.538, 4.44, 2.826], [-3.084, 12.422, 4.713], [-0.006, 1.776, 4.716], [-1.531, 9.766, 4.723], [-4.615, 9.762, 4.725], [0.001, 7.108, 4.726], [-3.071, 7.104, 4.721], [1.524, 4.439, 4.715], [-1.544, 4.443, 4.729], [-1.546, 11.541, 5.354], [1.528, 0.88, 5.356], [0.012, 8.884, 5.366], [-3.064, 8.874, 5.355], [1.53, 6.211, 5.361], [-1.538, 6.226, 5.367], [3.064, 3.546, 5.312], [-0.013, 3.553, 5.362], [3.051, 3.539, 7.174], [-3.047, 8.878, 7.242], [-1.557, 11.551, 7.244], [-4.647, 11.526, 7.249], [1.534, 6.198, 7.253], [-1.524, 6.239, 7.263], [0.03, 8.892, 7.262], [-0.032, 3.542, 7.26], [1.517, 2.654, 7.822], [-4.608, 8.024, 7.848], [-3.093, 10.638, 7.86], [4.561, 2.664, 7.851], [3.051, 5.286, 7.85], [-3.045, 5.312, 7.878], [-0.02, 5.331, 7.893], [-1.485, 8.023, 7.921], [1.735, 2.784, 9.67], [-4.594, 8.224, 9.704], [-3.184, 10.452, 9.723], [3.024, 4.953, 9.727], [4.259, 2.8, 9.737], [-2.888, 5.207, 9.751], [-0.203, 5.373, 9.775], [-1.221, 8.18, 9.84], [0.476, 9.176, 10.995], [-4.966, 10.078, 11.059], [-3.349, 12.133, 11.06], [1.169, 4.359, 11.079], [-1.415, 3.965, 11.07], [0.285, 1.954, 11.081], [-2.938, 8.614, 11.105], [-1.699, 6.453, 11.114], [-1.538, 10.515, 11.179], [0.68, 6.75, 11.351], [1.93, 2.835, 12.828], [-4.5, 8.379, 12.891], [-4.238, 10.989, 13.205], [-0.204, 3.942, 13.198], [2.156, 5.372, 13.217], [-2.308, 7.422, 13.237], [-1.967, 12.379, 13.255], [-0.064, 8.555, 13.326], [0.77, 2.078, 14.88], [-1.279, 5.646, 14.769], [-3.292, 9.228, 14.896], [3.132, 3.462, 14.939], [1.042, 6.956, 14.964], [-1.055, 10.504, 15.015], [-5.485, 10.301, 15.558], [-1.372, 3.234, 15.536], [-3.479, 6.739, 15.534], [-3.175, 11.674, 15.565], [0.941, 4.545, 15.505], [-1.173, 8.053, 15.591], [-0.37, 1.437, 17.126], [-2.4, 4.996, 17.088], [-4.457, 8.538, 17.118], [1.913, 2.755, 17.104], [-0.151, 6.282, 17.092], [-2.183, 9.855, 17.171], [-4.358, 10.975, 17.785], [-0.238, 3.873, 17.763], [-2.31, 7.409, 17.778], [-2.037, 12.31, 17.798], [2.059, 5.206, 17.757], [0.009, 8.745, 17.788], [0.778, 2.096, 19.424], [-1.284, 5.635, 19.405], [-3.334, 9.194, 19.443], [3.095, 3.426, 19.445], [1.028, 6.966, 19.389], [-1.015, 10.54, 19.457], [-5.497, 10.319, 20.113], [-1.431, 3.184, 20.086], [-3.482, 6.731, 20.1], [-3.165, 11.655, 20.103], [0.924, 4.532, 20.074], [-1.149, 8.102, 20.077]]}}, {"contact_face": "(011)", "contact_strains_percent": [1.9, -4.2], "area_angstrom2": 57.4, "formula": "C56Ni48Sb16Si63", "electron_barrier_eV": 1.3, "hole_barrier_eV": 1.84, "interface_energy_J_per_m2": 0.93, "rough_electron_barrier_at_the_opposite_face_eV": 1.4, "k_mesh": [4, 4, 1], "largest_force_eV_per_angstrom": 0.099, "relaxation_settled": true, "thickest_mixed_layer_angstrom": 0.0, "contact_atoms": 64, "contact_atoms_over_3.6_angstrom_from_the_semiconductors": 44, "structure_from_the_learned_potential": {"lattice_angstrom": [[6.152, 5.327, 0.0], [-7.689, 2.664, 0.0], [-1.817, 1.188, 36.612]], "species": ["Ni", "Ni", "Ni", "Ni", "Ni", "Ni", "Ni", "Ni", "Ni", "Sb", "Sb", "Ni", "Sb", "Sb", "Ni", "Ni", "Si", "Si", "Si", "Si", "Si", "Si", "Si", "C", "C", "C", "C", "C", "C", "C", "Si", "Si", "Si", "Si", "Si", "Si", "Si", "C", "C", "C", "C", "C", "C", "C", "Si", "Si", "Si", "Si", "Si", "Si", "Si", "C", "C", "C", "C", "C", "C", "C", "Si", "Si", "Si", "Si", "Si", "Si", "Si", "C", "C", "C", "C", "C", "C", "C", "Si", "Si", "Si", "Si", "Si", "Si", "Si", "C", "C", "C", "C", "C", "C", "C", "Si", "Si", "Si", "Si", "Si", "Si", "Si", "C", "C", "C", "C", "C", "C", "C", "Si", "Si", "Si", "Si", "Si", "Si", "Si", "C", "C", "C", "C", "C", "C", "C", "Si", "Si", "Si", "Si", "Si", "Si", "Si", "C", "C", "C", "C", "C", "C", "C", "Si", "Si", "Si", "Si", "Si", "Si", "Si", "Ni", "Ni", "Ni", "Ni", "Ni", "Ni", "Ni", "Ni", "Ni", "Ni", "Sb", "Sb", "Sb", "Sb", "Ni", "Ni", "Ni", "Ni", "Ni", "Ni", "Ni", "Ni", "Ni", "Ni", "Ni", "Ni", "Sb", "Sb", "Sb", "Sb", "Ni", "Ni", "Ni", "Ni", "Ni", "Ni", "Ni", "Ni", "Ni", "Ni", "Ni", "Ni", "Sb", "Sb", "Sb", "Sb", "Ni", "Ni"], "cartesian_positions_angstrom": [[0.824, 5.564, -15.369], [4.667, 4.238, -15.312], [-2.959, 1.001, -15.019], [-0.569, 7.602, -14.994], [0.013, 3.268, -14.445], [-3.851, 4.499, -14.367], [2.4, 3.931, -14.215], [-1.453, 5.248, -14.205], [-0.81, 0.879, -13.775], [-2.119, 2.896, -13.023], [1.552, 1.838, -12.97], [-4.594, 2.481, -12.829], [0.649, 5.384, -12.848], [-3.129, 6.437, -12.76], [3.088, 5.76, -12.672], [-0.863, 7.45, -12.578], [-4.631, 2.638, -10.512], [3.07, 5.375, -10.459], [-1.473, 7.958, -10.444], [-1.553, 2.685, -10.401], [1.546, 2.628, -10.368], [-3.094, 5.367, -10.329], [0.017, 5.336, -10.302], [-1.5, 0.892, -9.822], [-3.1, 3.563, -9.812], [0.001, 3.538, -9.797], [3.05, 3.582, -9.772], [-6.125, 3.539, -9.747], [1.541, 6.233, -9.737], [-1.536, 6.198, -9.722], [-1.526, 0.892, -7.904], [-3.085, 3.553, -7.887], [-6.142, 3.546, -7.868], [3.066, 3.562, -7.869], [-0.001, 3.545, -7.867], [1.539, 6.226, -7.86], [-1.537, 6.216, -7.838], [-3.066, 1.779, -7.268], [4.608, 4.449, -7.261], [0.005, 1.772, -7.26], [-1.542, 4.431, -7.257], [-4.612, 4.446, -7.254], [1.53, 4.444, -7.252], [0.002, 7.106, -7.236], [-0.0, 1.776, -5.355], [1.535, 4.441, -5.35], [-4.612, 4.443, -5.352], [4.611, 4.445, -5.354], [-3.071, 1.779, -5.359], [-1.54, 4.436, -5.351], [0.002, 7.106, -5.344], [-6.151, 3.555, -4.723], [3.075, 3.555, -4.725], [-3.077, 3.552, -4.724], [-1.54, 6.215, -4.726], [-1.538, 0.89, -4.724], [-0.001, 3.551, -4.724], [1.542, 6.217, -4.724], [-6.152, 3.552, -2.832], [3.076, 3.552, -2.832], [-3.076, 3.552, -2.832], [-1.538, 6.215, -2.832], [-1.538, 0.888, -2.832], [0.0, 3.552, -2.832], [1.538, 6.215, -2.832], [-4.614, 2.664, -2.209], [-3.076, 5.327, -2.209], [-1.538, 2.664, -2.209], [0.0, 5.327, -2.209], [0.0, 0.0, -2.209], [1.538, 2.664, -2.209], [3.076, 5.327, -2.209], [-4.614, 2.664, -0.315], [-3.076, 5.327, -0.315], [-1.538, 2.664, -0.315], [0.0, 5.327, -0.315], [0.0, 0.0, -0.315], [1.538, 2.664, -0.315], [3.076, 5.327, -0.315], [-6.152, 3.552, 0.315], [3.076, 3.552, 0.315], [-3.076, 3.552, 0.315], [-1.538, 6.215, 0.315], [-1.538, 0.888, 0.315], [0.0, 3.552, 0.315], [1.538, 6.215, 0.315], [-6.152, 3.552, 2.203], [3.076, 3.552, 2.203], [-3.076, 3.552, 2.203], [-1.538, 6.215, 2.203], [-1.538, 0.888, 2.203], [0.0, 3.552, 2.203], [1.538, 6.215, 2.203], [0.0, 1.776, 2.826], [1.538, 4.44, 2.826], [-4.614, 4.44, 2.826], [4.614, 4.44, 2.826], [-3.076, 1.776, 2.826], [-1.538, 4.44, 2.826], [0.0, 7.103, 2.826], [-0.001, 1.775, 4.722], [1.525, 4.438, 4.714], [-4.619, 4.439, 4.717], [4.62, 4.446, 4.719], [-3.069, 1.77, 4.72], [-1.537, 4.431, 4.721], [0.006, 7.11, 4.717], [-6.16, 3.558, 5.372], [3.066, 3.562, 5.319], [-3.082, 3.543, 5.349], [-1.523, 6.212, 5.338], [-1.527, 0.894, 5.38], [-0.005, 3.538, 5.382], [1.541, 6.212, 5.352], [3.066, 3.578, 7.181], [-1.518, 6.201, 7.21], [1.554, 6.205, 7.234], [-3.1, 3.549, 7.231], [-6.178, 3.557, 7.271], [-0.004, 3.515, 7.288], [-1.522, 0.904, 7.286], [-3.087, 5.342, 7.743], [-4.653, 2.653, 7.845], [0.031, 5.294, 7.856], [3.101, 5.346, 7.858], [1.581, 2.675, 7.91], [-1.54, 7.94, 7.914], [-1.59, 2.693, 7.954], [-3.255, 5.676, 9.545], [-4.866, 2.654, 9.689], [0.152, 5.062, 9.702], [3.431, 5.278, 9.735], [1.911, 2.773, 9.841], [-1.636, 7.59, 9.837], [-1.878, 2.893, 9.898], [-1.685, 5.14, 10.9], [-4.017, 4.202, 10.976], [-6.47, 3.649, 10.983], [0.008, 3.159, 10.998], [-3.452, 1.7, 11.017], [1.85, 4.719, 11.131], [-1.187, 1.056, 11.159], [0.226, 6.672, 11.154], [-2.092, 3.409, 12.503], [1.856, 2.562, 12.674], [-3.416, 5.704, 13.009], [0.224, 4.465, 13.126], [-6.712, 2.672, 13.373], [-2.912, 1.203, 13.418], [-0.446, 2.038, 13.721], [-4.305, 3.405, 13.734], [2.467, 4.321, 14.393], [-1.384, 5.714, 14.479], [4.885, 5.028, 14.674], [1.006, 6.388, 14.737], [1.667, 1.981, 15.126], [-2.177, 3.319, 15.083], [0.207, 4.017, 15.609], [-3.633, 5.345, 15.558], [-0.703, 7.609, 16.109], [3.141, 6.254, 16.072], [-0.605, 1.662, 16.388], [-4.446, 2.996, 16.395], [-1.517, 5.264, 16.975], [2.341, 3.93, 16.949], [4.742, 4.679, 17.278], [0.899, 6.004, 17.298], [1.511, 1.56, 17.839], [-2.332, 2.885, 17.789], [-3.789, 4.918, 18.194], [0.066, 3.58, 18.206], [-0.832, 7.23, 18.651], [3.017, 5.897, 18.655], [-0.732, 1.269, 18.974], [-4.592, 2.61, 18.976], [-1.671, 4.801, 19.555], [2.173, 3.47, 19.576], [4.579, 4.219, 19.872], [0.749, 5.545, 19.875], [-2.458, 2.504, 20.352], [-6.316, 3.844, 20.431], [-3.904, 4.559, 20.775], [-0.07, 3.228, 20.8]]}, "structure_relaxed_in_r2scan": {"lattice_angstrom": [[6.152, 5.327, 0.0], [-7.689, 2.664, 0.0], [-1.806, 1.229, 36.577]], "species": ["Ni", "Ni", "Ni", "Ni", "Ni", "Ni", "Ni", "Ni", "Ni", "Sb", "Sb", "Ni", "Sb", "Sb", "Ni", "Ni", "Si", "Si", "Si", "Si", "Si", "Si", "Si", "C", "C", "C", "C", "C", "C", "C", "Si", "Si", "Si", "Si", "Si", "Si", "Si", "C", "C", "C", "C", "C", "C", "C", "Si", "Si", "Si", "Si", "Si", "Si", "Si", "C", "C", "C", "C", "C", "C", "C", "Si", "Si", "Si", "Si", "Si", "Si", "Si", "C", "C", "C", "C", "C", "C", "C", "Si", "Si", "Si", "Si", "Si", "Si", "Si", "C", "C", "C", "C", "C", "C", "C", "Si", "Si", "Si", "Si", "Si", "Si", "Si", "C", "C", "C", "C", "C", "C", "C", "Si", "Si", "Si", "Si", "Si", "Si", "Si", "C", "C", "C", "C", "C", "C", "C", "Si", "Si", "Si", "Si", "Si", "Si", "Si", "C", "C", "C", "C", "C", "C", "C", "Si", "Si", "Si", "Si", "Si", "Si", "Si", "Ni", "Ni", "Ni", "Ni", "Ni", "Ni", "Ni", "Ni", "Ni", "Ni", "Sb", "Sb", "Sb", "Sb", "Ni", "Ni", "Ni", "Ni", "Ni", "Ni", "Ni", "Ni", "Ni", "Ni", "Ni", "Ni", "Sb", "Sb", "Sb", "Sb", "Ni", "Ni", "Ni", "Ni", "Ni", "Ni", "Ni", "Ni", "Ni", "Ni", "Ni", "Ni", "Sb", "Sb", "Sb", "Sb", "Ni", "Ni"], "cartesian_positions_angstrom": [[0.831, 5.525, -15.366], [4.675, 4.194, -15.312], [-2.957, 0.968, -15.04], [-0.566, 7.552, -15.012], [0.031, 3.282, -14.43], [-3.835, 4.468, -14.347], [2.416, 3.911, -14.182], [-1.439, 5.228, -14.158], [-0.799, 0.879, -13.805], [-2.104, 2.867, -13.017], [1.556, 1.84, -12.972], [-4.585, 2.512, -12.799], [0.666, 5.428, -12.847], [-3.117, 6.44, -12.764], [3.093, 5.753, -12.688], [-0.867, 7.474, -12.58], [-4.642, 2.64, -10.489], [3.063, 5.376, -10.462], [-1.485, 7.968, -10.446], [-1.555, 2.697, -10.401], [1.542, 2.624, -10.374], [-3.096, 5.37, -10.336], [0.025, 5.326, -10.312], [-1.51, 0.901, -9.821], [-3.107, 3.564, -9.801], [0.003, 3.54, -9.777], [3.047, 3.584, -9.769], [-6.136, 3.542, -9.733], [1.536, 6.231, -9.728], [-1.531, 6.201, -9.732], [-1.528, 0.897, -7.91], [-3.094, 3.557, -7.89], [-6.146, 3.548, -7.865], [3.059, 3.565, -7.877], [-0.002, 3.545, -7.867], [1.536, 6.225, -7.863], [-1.534, 6.215, -7.854], [-3.069, 1.782, -7.259], [4.609, 4.449, -7.263], [0.002, 1.774, -7.247], [-1.545, 4.433, -7.251], [-4.615, 4.45, -7.244], [1.528, 4.445, -7.24], [-0.0, 7.106, -7.227], [-0.001, 1.776, -5.355], [1.535, 4.441, -5.351], [-4.613, 4.444, -5.353], [4.611, 4.446, -5.361], [-3.072, 1.779, -5.36], [-1.541, 4.437, -5.355], [-0.0, 7.106, -5.346], [-6.152, 3.555, -4.718], [3.076, 3.556, -4.721], [-3.077, 3.552, -4.72], [-1.542, 6.216, -4.722], [-1.538, 0.89, -4.721], [-0.002, 3.552, -4.719], [1.54, 6.218, -4.72], [-6.152, 3.552, -2.832], [3.076, 3.552, -2.832], [-3.076, 3.552, -2.832], [-1.538, 6.215, -2.832], [-1.538, 0.888, -2.832], [0.0, 3.552, -2.832], [1.538, 6.215, -2.832], [-4.614, 2.664, -2.209], [-3.076, 5.327, -2.209], [-1.538, 2.664, -2.209], [0.0, 5.327, -2.209], [0.0, 0.0, -2.209], [1.538, 2.664, -2.209], [3.076, 5.327, -2.209], [-4.614, 2.664, -0.315], [-3.076, 5.327, -0.315], [-1.538, 2.664, -0.315], [0.0, 5.327, -0.315], [0.0, 0.0, -0.315], [1.538, 2.664, -0.315], [3.076, 5.327, -0.315], [-6.152, 3.552, 0.315], [3.076, 3.552, 0.315], [-3.076, 3.552, 0.315], [-1.538, 6.215, 0.315], [-1.538, 0.888, 0.315], [0.0, 3.552, 0.315], [1.538, 6.215, 0.315], [-6.152, 3.552, 2.203], [3.076, 3.552, 2.203], [-3.076, 3.552, 2.203], [-1.538, 6.215, 2.203], [-1.538, 0.888, 2.203], [0.0, 3.552, 2.203], [1.538, 6.215, 2.203], [0.0, 1.776, 2.826], [1.538, 4.44, 2.826], [-4.614, 4.44, 2.826], [4.614, 4.44, 2.826], [-3.076, 1.776, 2.826], [-1.538, 4.44, 2.826], [0.0, 7.103, 2.826], [-0.002, 1.777, 4.726], [1.523, 4.441, 4.718], [-4.623, 4.439, 4.722], [4.618, 4.449, 4.722], [-3.072, 1.772, 4.725], [-1.54, 4.43, 4.727], [0.004, 7.11, 4.722], [-6.165, 3.558, 5.37], [3.064, 3.565, 5.311], [-3.088, 3.545, 5.35], [-1.525, 6.213, 5.333], [-1.528, 0.898, 5.377], [-0.006, 3.538, 5.381], [1.54, 6.214, 5.353], [3.061, 3.578, 7.173], [-1.526, 6.207, 7.209], [1.55, 6.208, 7.244], [-3.105, 3.552, 7.24], [-6.181, 3.556, 7.278], [-0.008, 3.52, 7.299], [-1.532, 0.908, 7.292], [-3.094, 5.349, 7.731], [-4.66, 2.653, 7.851], [0.026, 5.301, 7.852], [3.096, 5.345, 7.855], [1.579, 2.676, 7.91], [-1.547, 7.942, 7.916], [-1.599, 2.698, 7.96], [-3.266, 5.674, 9.533], [-4.87, 2.649, 9.697], [0.132, 5.079, 9.698], [3.416, 5.269, 9.736], [1.903, 2.772, 9.847], [-1.659, 7.598, 9.845], [-1.905, 2.897, 9.916], [-1.691, 5.184, 10.899], [-3.991, 4.182, 10.953], [-6.481, 3.669, 11.006], [-0.012, 3.176, 10.987], [-3.481, 1.695, 11.059], [1.82, 4.734, 11.109], [-1.214, 1.066, 11.142], [0.192, 6.691, 11.155], [-2.096, 3.42, 12.479], [1.896, 2.588, 12.637], [-3.398, 5.672, 13.008], [0.248, 4.422, 13.131], [-6.684, 2.645, 13.396], [-2.889, 1.223, 13.451], [-0.429, 1.992, 13.643], [-4.304, 3.381, 13.696], [2.488, 4.323, 14.385], [-1.361, 5.701, 14.431], [4.896, 5.022, 14.681], [1.032, 6.365, 14.759], [1.676, 1.977, 15.081], [-2.173, 3.306, 15.072], [0.226, 4.015, 15.616], [-3.614, 5.364, 15.553], [-0.688, 7.602, 16.122], [3.148, 6.246, 16.099], [-0.59, 1.658, 16.33], [-4.439, 3.006, 16.35], [-1.512, 5.254, 16.953], [2.354, 3.918, 16.946], [4.759, 4.661, 17.283], [0.904, 5.985, 17.297], [1.52, 1.571, 17.816], [-2.319, 2.878, 17.751], [-3.781, 4.897, 18.202], [0.074, 3.568, 18.217], [-0.812, 7.242, 18.639], [3.025, 5.905, 18.636], [-0.719, 1.272, 18.942], [-4.582, 2.612, 18.938], [-1.66, 4.8, 19.528], [2.185, 3.475, 19.578], [4.592, 4.216, 19.853], [0.76, 5.54, 19.869], [-2.451, 2.505, 20.317], [-6.295, 3.848, 20.413], [-3.882, 4.564, 20.79], [-0.073, 3.203, 20.818]]}}, {"contact_face": "(100)", "contact_strains_percent": [3.0, 1.1], "area_angstrom2": 49.2, "formula": "C48Ni43Sb13Si54", "electron_barrier_eV": 1.51, "hole_barrier_eV": 1.63, "interface_energy_J_per_m2": 1.14, "rough_electron_barrier_at_the_opposite_face_eV": 1.47, "k_mesh": [6, 4, 1], "largest_force_eV_per_angstrom": 0.097, "relaxation_settled": true, "thickest_mixed_layer_angstrom": 2.0, "contact_atoms": 56, "contact_atoms_over_3.6_angstrom_from_the_semiconductors": 36, "structure_from_the_learned_potential": {"lattice_angstrom": [[4.614, 2.664, 0.0], [-4.614, 7.991, 0.0], [-0.041, -3.477, 36.753]], "species": ["Sb", "Ni", "Ni", "Ni", "Sb", "Ni", "Ni", "Ni", "Sb", "Sb", "Ni", "Ni", "Ni", "Ni", "Ni", "Ni", "Si", "Si", "Si", "Si", "Si", "Si", "C", "C", "C", "C", "C", "C", "Si", "Si", "Si", "Si", "Si", "Si", "C", "C", "C", "C", "C", "C", "Si", "Si", "Si", "Si", "Si", "Si", "C", "C", "C", "C", "C", "C", "Si", "Si", "Si", "Si", "Si", "Si", "C", "C", "C", "C", "C", "C", "Si", "Si", "Si", "Si", "Si", "Si", "C", "C", "C", "C", "C", "C", "Si", "Si", "Si", "Si", "Si", "Si", "C", "C", "C", "C", "C", "C", "Si", "Si", "Si", "Si", "Si", "Si", "C", "C", "C", "C", "C", "C", "Si", "Si", "Si", "Si", "Si", "Si", "C", "C", "C", "C", "C", "C", "Si", "Si", "Si", "Si", "Si", "Ni", "Ni", "Ni", "Ni", "Ni", "Ni", "Ni", "Sb", "Si", "Ni", "Ni", "Ni", "Ni", "Sb", "Ni", "Sb", "Ni", "Sb", "Sb", "Ni", "Ni", "Ni", "Ni", "Ni", "Ni", "Ni", "Ni", "Ni", "Ni", "Ni", "Ni", "Sb", "Sb", "Sb", "Sb", "Ni", "Ni", "Ni", "Ni", "Ni", "Ni"], "cartesian_positions_angstrom": [[1.637, 3.487, -14.766], [-3.032, 8.851, -14.834], [-0.732, 4.804, -14.851], [1.535, 6.136, -14.825], [-0.733, 7.382, -14.722], [-0.772, 10.112, -14.806], [-3.0, 6.1, -14.773], [-0.693, 2.067, -14.713], [-3.888, 7.608, -12.802], [-1.577, 3.586, -12.799], [0.917, 2.287, -12.692], [-1.557, 8.801, -12.682], [0.646, 4.949, -12.684], [0.805, 7.565, -12.626], [-1.538, 6.237, -12.152], [3.081, 3.604, -12.063], [1.494, 2.641, -10.496], [-1.514, 8.043, -10.483], [0.055, 5.324, -10.481], [1.499, 7.973, -10.435], [-1.535, 2.67, -10.288], [-4.605, 7.994, -10.279], [-1.53, 6.221, -9.858], [3.053, 3.539, -9.78], [0.006, 3.56, -9.754], [-3.064, 8.885, -9.75], [0.002, 8.883, -9.731], [1.54, 6.218, -9.73], [-1.536, 6.219, -7.926], [-3.068, 8.883, -7.868], [0.004, 3.559, -7.87], [0.003, 8.878, -7.854], [1.536, 6.222, -7.855], [3.068, 3.55, -7.857], [-3.065, 7.102, -7.261], [-1.536, 4.453, -7.261], [-0.003, 1.777, -7.255], [-0.01, 7.1, -7.257], [1.539, 4.442, -7.244], [-1.537, 9.772, -7.243], [-1.536, 9.77, -5.347], [-0.001, 1.777, -5.353], [-0.006, 7.102, -5.356], [-3.07, 7.102, -5.358], [1.539, 4.442, -5.348], [-1.537, 4.448, -5.359], [0.003, 8.879, -4.726], [1.538, 0.888, -4.725], [1.538, 6.22, -4.726], [-1.538, 6.217, -4.719], [3.077, 3.554, -4.719], [-0.001, 3.554, -4.725], [0.0, 8.879, -2.832], [1.538, 0.888, -2.832], [1.538, 6.215, -2.832], [-1.538, 6.215, -2.832], [3.076, 3.552, -2.832], [0.0, 3.552, -2.832], [-3.076, 5.327, -2.209], [-1.538, 7.991, -2.209], [-1.538, 2.664, -2.209], [0.0, 5.327, -2.209], [0.0, 0.0, -2.209], [1.538, 2.664, -2.209], [-3.076, 5.327, -0.315], [-1.538, 7.991, -0.315], [-1.538, 2.664, -0.315], [0.0, 5.327, -0.315], [0.0, 0.0, -0.315], [1.538, 2.664, -0.315], [0.0, 8.879, 0.315], [1.538, 0.888, 0.315], [1.538, 6.215, 0.315], [-1.538, 6.215, 0.315], [3.076, 3.552, 0.315], [0.0, 3.552, 0.315], [0.0, 8.879, 2.203], [1.538, 0.888, 2.203], [1.538, 6.215, 2.203], [-1.538, 6.215, 2.203], [3.076, 3.552, 2.203], [0.0, 3.552, 2.203], [-1.538, 9.767, 2.826], [0.0, 1.776, 2.826], [0.0, 7.103, 2.826], [-3.076, 7.103, 2.826], [1.538, 4.44, 2.826], [-1.538, 4.44, 2.826], [-1.535, 9.769, 4.715], [-0.001, 1.766, 4.711], [-0.001, 7.108, 4.727], [-3.073, 7.099, 4.719], [1.543, 4.443, 4.725], [-1.544, 4.441, 4.724], [0.001, 8.88, 5.353], [1.544, 0.883, 5.322], [1.529, 6.222, 5.389], [-1.531, 6.211, 5.38], [3.076, 3.551, 5.361], [-0.004, 3.55, 5.332], [-0.003, 3.527, 7.196], [-3.1, 8.853, 7.197], [-0.001, 8.928, 7.248], [-1.526, 6.217, 7.276], [1.519, 6.227, 7.292], [3.1, 3.517, 7.268], [1.53, 2.636, 7.804], [3.059, 5.317, 7.842], [-1.527, 8.01, 7.844], [0.022, 0.011, 7.873], [-3.086, 5.361, 7.899], [0.002, 5.286, 7.921], [1.224, 2.451, 9.651], [-1.506, 2.68, 9.706], [-1.777, 8.187, 9.698], [-3.124, 5.811, 9.734], [0.017, 4.703, 9.74], [-4.152, 8.17, 9.847], [-1.772, 4.488, 11.077], [1.853, 4.116, 11.074], [-0.168, 8.754, 11.152], [2.049, 1.418, 11.444], [-0.239, 2.346, 11.475], [-2.198, 6.904, 11.462], [0.428, 6.414, 11.639], [3.698, 2.861, 11.802], [1.549, 8.006, 13.409], [1.573, 2.754, 13.466], [-0.766, 9.329, 13.55], [1.563, 5.27, 13.58], [-0.761, 3.924, 13.583], [3.862, 3.998, 13.71], [-3.056, 7.986, 13.653], [-0.832, 6.656, 13.716], [0.748, 6.744, 15.671], [3.005, 2.725, 15.706], [-1.606, 5.388, 15.715], [0.74, 1.424, 15.728], [0.729, 9.336, 15.683], [3.03, 5.36, 15.709], [-1.544, 8.037, 15.726], [0.748, 4.029, 15.682], [1.523, 8.013, 17.791], [3.826, 4.019, 17.78], [-0.783, 6.666, 17.779], [1.503, 2.689, 17.794], [-0.752, 9.296, 17.794], [1.534, 5.299, 17.786], [-3.064, 7.954, 17.789], [-0.763, 3.969, 17.787], [0.723, 6.724, 19.874], [3.027, 2.718, 19.863], [-1.584, 5.393, 19.864], [0.718, 1.404, 19.842], [0.733, 9.364, 19.891], [3.036, 5.354, 19.874], [-1.543, 8.027, 19.879], [0.736, 4.037, 19.891]]}, "structure_relaxed_in_r2scan": {"lattice_angstrom": [[4.614, 2.664, 0.0], [-4.614, 7.991, 0.0], [-0.044, -3.479, 36.734]], "species": ["Sb", "Ni", "Ni", "Ni", "Sb", "Ni", "Ni", "Ni", "Sb", "Sb", "Ni", "Ni", "Ni", "Ni", "Ni", "Ni", "Si", "Si", "Si", "Si", "Si", "Si", "C", "C", "C", "C", "C", "C", "Si", "Si", "Si", "Si", "Si", "Si", "C", "C", "C", "C", "C", "C", "Si", "Si", "Si", "Si", "Si", "Si", "C", "C", "C", "C", "C", "C", "Si", "Si", "Si", "Si", "Si", "Si", "C", "C", "C", "C", "C", "C", "Si", "Si", "Si", "Si", "Si", "Si", "C", "C", "C", "C", "C", "C", "Si", "Si", "Si", "Si", "Si", "Si", "C", "C", "C", "C", "C", "C", "Si", "Si", "Si", "Si", "Si", "Si", "C", "C", "C", "C", "C", "C", "Si", "Si", "Si", "Si", "Si", "Si", "C", "C", "C", "C", "C", "C", "Si", "Si", "Si", "Si", "Si", "Ni", "Ni", "Ni", "Ni", "Ni", "Ni", "Ni", "Sb", "Si", "Ni", "Ni", "Ni", "Ni", "Sb", "Ni", "Sb", "Ni", "Sb", "Sb", "Ni", "Ni", "Ni", "Ni", "Ni", "Ni", "Ni", "Ni", "Ni", "Ni", "Ni", "Ni", "Sb", "Sb", "Sb", "Sb", "Ni", "Ni", "Ni", "Ni", "Ni", "Ni"], "cartesian_positions_angstrom": [[1.634, 3.511, -14.755], [-3.037, 8.845, -14.844], [-0.738, 4.796, -14.863], [1.542, 6.148, -14.833], [-0.733, 7.389, -14.714], [-0.778, 10.105, -14.809], [-2.98, 6.098, -14.773], [-0.686, 2.06, -14.717], [-3.89, 7.582, -12.819], [-1.557, 3.551, -12.808], [0.929, 2.268, -12.711], [-1.568, 8.764, -12.692], [0.614, 4.968, -12.693], [0.818, 7.562, -12.624], [-1.588, 6.214, -12.151], [3.133, 3.583, -12.026], [1.484, 2.637, -10.505], [-1.517, 8.046, -10.487], [0.051, 5.325, -10.483], [1.496, 7.971, -10.429], [-1.537, 2.684, -10.287], [-4.595, 7.993, -10.284], [-1.531, 6.223, -9.847], [3.051, 3.541, -9.779], [0.006, 3.562, -9.751], [-3.064, 8.886, -9.747], [0.001, 8.886, -9.73], [1.538, 6.219, -9.728], [-1.539, 6.218, -7.92], [-3.068, 8.884, -7.871], [0.004, 3.558, -7.874], [0.001, 8.878, -7.858], [1.534, 6.22, -7.857], [3.068, 3.55, -7.864], [-3.068, 7.103, -7.255], [-1.537, 4.45, -7.255], [-0.003, 1.777, -7.25], [-0.01, 7.101, -7.251], [1.539, 4.441, -7.24], [-1.537, 9.772, -7.239], [-1.538, 9.77, -5.348], [-0.001, 1.777, -5.354], [-0.006, 7.102, -5.355], [-3.071, 7.102, -5.358], [1.539, 4.44, -5.348], [-1.538, 4.447, -5.358], [0.002, 8.879, -4.724], [1.538, 0.888, -4.722], [1.538, 6.218, -4.724], [-1.538, 6.216, -4.718], [3.076, 3.554, -4.718], [-0.002, 3.554, -4.722], [0.0, 8.879, -2.832], [1.538, 0.888, -2.832], [1.538, 6.215, -2.832], [-1.538, 6.215, -2.832], [3.076, 3.552, -2.832], [0.0, 3.552, -2.832], [-3.076, 5.327, -2.209], [-1.538, 7.991, -2.209], [-1.538, 2.664, -2.209], [0.0, 5.327, -2.209], [0.0, 0.0, -2.209], [1.538, 2.664, -2.209], [-3.076, 5.327, -0.315], [-1.538, 7.991, -0.315], [-1.538, 2.664, -0.315], [0.0, 5.327, -0.315], [0.0, 0.0, -0.315], [1.538, 2.664, -0.315], [0.0, 8.879, 0.315], [1.538, 0.888, 0.315], [1.538, 6.215, 0.315], [-1.538, 6.215, 0.315], [3.076, 3.552, 0.315], [0.0, 3.552, 0.315], [0.0, 8.879, 2.203], [1.538, 0.888, 2.203], [1.538, 6.215, 2.203], [-1.538, 6.215, 2.203], [3.076, 3.552, 2.203], [0.0, 3.552, 2.203], [-1.538, 9.767, 2.826], [0.0, 1.776, 2.826], [0.0, 7.103, 2.826], [-3.076, 7.103, 2.826], [1.538, 4.44, 2.826], [-1.538, 4.44, 2.826], [-1.534, 9.769, 4.717], [-0.0, 1.766, 4.713], [-0.003, 7.108, 4.733], [-3.075, 7.099, 4.724], [1.541, 4.443, 4.727], [-1.548, 4.442, 4.729], [-0.0, 8.881, 5.355], [1.545, 0.885, 5.322], [1.526, 6.22, 5.389], [-1.533, 6.212, 5.381], [3.075, 3.551, 5.354], [-0.006, 3.551, 5.327], [0.0, 3.53, 7.189], [-3.104, 8.857, 7.203], [-0.004, 8.93, 7.258], [-1.535, 6.216, 7.286], [1.52, 6.224, 7.3], [3.098, 3.524, 7.258], [1.53, 2.644, 7.805], [3.068, 5.321, 7.835], [-1.534, 8.012, 7.851], [0.017, 0.019, 7.862], [-3.094, 5.358, 7.905], [-0.002, 5.281, 7.932], [1.237, 2.451, 9.643], [-1.483, 2.639, 9.688], [-1.789, 8.164, 9.697], [-3.13, 5.762, 9.745], [0.014, 4.695, 9.749], [-4.176, 8.198, 9.844], [-1.765, 4.448, 11.076], [1.843, 4.14, 11.07], [-0.176, 8.77, 11.141], [2.066, 1.432, 11.424], [-0.215, 2.354, 11.46], [-2.183, 6.865, 11.449], [0.44, 6.437, 11.653], [3.701, 2.874, 11.81], [1.57, 7.99, 13.394], [1.596, 2.768, 13.439], [-0.755, 9.321, 13.55], [1.569, 5.284, 13.598], [-0.75, 3.92, 13.57], [3.88, 4.005, 13.716], [-3.045, 7.994, 13.618], [-0.839, 6.632, 13.712], [0.746, 6.742, 15.661], [3.01, 2.717, 15.69], [-1.625, 5.398, 15.715], [0.748, 1.445, 15.711], [0.735, 9.34, 15.653], [3.035, 5.361, 15.703], [-1.548, 8.031, 15.713], [0.743, 4.033, 15.67], [1.51, 8.018, 17.785], [3.836, 4.021, 17.759], [-0.792, 6.663, 17.767], [1.512, 2.701, 17.785], [-0.746, 9.284, 17.769], [1.539, 5.293, 17.767], [-3.076, 7.966, 17.773], [-0.764, 3.976, 17.778], [0.726, 6.706, 19.855], [3.042, 2.7, 19.837], [-1.602, 5.403, 19.841], [0.715, 1.424, 19.822], [0.738, 9.372, 19.883], [3.032, 5.344, 19.855], [-1.535, 8.021, 19.863], [0.734, 4.035, 19.884]]}}], "notes_on_the_results": {"notes": ["in 1 of its 4 cells the two crystals have mixed, so the interface isn't abrupt: the barrier there is that of the mixed layer found, and not of the contact's own crystal and face, and the interface energy includes the heat of that reaction, as far as this thin cell and short search let it go", "the search could add or remove atoms at the chemical potentials given, as if from a reservoir, and the interface energy includes what that gained; had the two crystals been their only source, with pure elements left over, the same cells would give 1.39 J/m², or less if those elements reacted in turn"]}, "run_times": ["structure search with the learned potential PET-MAD, 4 runs (101 to 214 atoms): 624 to 1,211 s each on 16 vCPUs (AMD EPYC, Intel Xeon).", "r²SCAN relaxation in our DFT code, 4 runs (101 to 214 atoms): 102 to 598 s each on 16 vCPUs (AMD EPYC, Intel Xeon).", "r²SCAN single point in our DFT code (101 atoms): 430 s on 16 vCPUs (AMD EPYC).", "r²SCAN single point in our DFT code, 3 runs (158 to 214 atoms): 223 to 249 s each on 16 vCPUs (AMD EPYC)."]}